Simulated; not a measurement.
{"formula": "HoCuSi", "space_group": "P6_3/mmc", "property": "surface energy and work function", "of": {"face": "(1 0 -1 0)", "termination": "half a plane of Ho, with CuSi at 1.18 Å beneath it as cut"}, "method": {"name": "r²SCAN on a slab", "program": "our DFT code", "known_error": "In our r²SCAN tests, work functions were 0.2 eV too low on average and up to 0.7 (37 faces of 16 crystals), and five elements' mean surface energies within 21% of measurement; compounds' are untested."}, "notes": ["The surface stress is rough: in our test on one face of a metal, it went from 0.8 to 1.9 N/m with the mesh and the thickness.", "The cut leaves half of one plane on each side, and a face that ends in a whole plane can have very different values.", "The cut breaks 19.5 Ho–Cu (3.02 Å), 19.5 Ho–Si (3.02 Å) and 6.5 Cu–Si (2.36 Å) bonds per nm², for the two new faces together.", "The slab is bare and stoichiometric. A learned potential (PET-OMat) chose its cut and starting positions, from which r²SCAN relaxed it. A reconstruction may have been missed, and no other thickness was tried.", "The remaining notes are on the crystal's structure and ground state.", "Ho is calculated as trivalent, with its 4f electrons held in the core, so their moment and levels are left out. Its PAW file is pslibrary's, regenerated with an added f projector that was set by agreement with VASP."], "caution": "The crystal's structure or ground state is in some doubt; see the notes after the results.", "structure": {"cell": {"a": 4.096, "c": 7.502}, "sites": [["Ho", "2a", 0, 0, 0], ["Cu", "2c", "1/3", "2/3", 0.25], ["Si", "2d", "1/3", "2/3", 0.75]], "relaxed_in": "r²SCAN", "starting_structure": "a measured one from the Crystallography Open Database", "slab": {"atoms": 24, "thickness_A": 14.2, "surface_cell": {"a": 4.1, "b": 7.5, "gamma": 90.0}}}, "values": {"surface_energy_J_per_m2": 1.99, "work_function_eV": 2.33, "tensile_surface_stress_averaged_over_directions_N_per_m": -0.2, "outer_atoms_move_out_from_slab_middle_A": {"Ho": -0.15}}, "ground_state": {"method": "r²SCAN", "program": "our DFT code", "energy_above_hull_meV_per_atom": 0, "magnetic_order_without_4f_moments": "none"}, "notes_on_the_results": {"notes": ["Another cut of this face gives 2.01 J/m², as the mean of its two sides.", "The remaining notes are on the crystal's structure and ground state.", "Learned potentials relaxed some other structures of this formula and put them higher, and DFT didn't calculate them, so one may still be lower."]}, "run_times": {"this_property": ["The learned potential PET-OMat, first guess at the structure, which DFT may not use (6 atoms): 9 s on 4 vCPUs (AMD EPYC).", "The learned potential PET-OMat, screening and relaxations of candidate slabs, 3 runs (at most 112 atoms): from 29 s (1 face) to 5.0 min (13 faces) on 16 vCPUs (AMD EPYC), summing to 6.3 min.", "Our DFT code, r²SCAN relaxation in a fixed cell, 5 runs (cell with vacuum): from 19 s (12 atoms, 81 k-points, 6 steps) to 60 s (30 atoms, 36 k-points, 6 steps) on 16 vCPUs (AMD EPYC), summing to 3.1 min.", "Our DFT code, r²SCAN single point, 5 runs: from 24 s (12 atoms, 1,008 k-points) to 64 s (24 atoms, 112 k-points, cell with vacuum) on 16 vCPUs (AMD EPYC), summing to 4.0 min.", "Our DFT code, r²SCAN single point, 4 runs: from 12 s (6 atoms, 1,764 k-points) to 1.8 min (6 atoms, 2,184 k-points) on 4 vCPUs (AMD EPYC), summing to 4.3 min.", "Together these used 3.9 vCPU-hours.", "These runs were for 5 cuts of its faces together."]}}